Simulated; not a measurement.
{"formula": "V32N3", "space_group": "P2/m", "property": "electric field gradients and quadrupole couplings", "method": {"name": "r²SCAN", "program": "dft", "known_error": "In our tests on 74 crystals, 83 quadrupole couplings of various elements lay typically 10% from the measured ones, and within 25% four times in five, though small ones can be far off."}, "notes": ["The gradients are for atoms at rest. Vzz is the tensor's principal value of largest size. A coupling is the size of eQVzz/h, for the isotope's tabulated quadrupole moment Q (Stone, IAEA, INDC(NDS)-0833, 2021). A site's number counts its element's sites in the structure's order."], "caution": "Some of these results are doubtful; see the notes after them.", "values": {"sites": {"V1": {"Vzz_1e21_V_per_m2": 3.05, "asymmetry": 0.06, "Vzz_axis": "at 52° to its shortest bond (to V)", "isotope": "51V", "quadrupole_coupling_size_MHz": 3.83, "highest_NQR_line_MHz": 0.821}, "V2": {"Vzz_1e21_V_per_m2": 1.95, "asymmetry": 0.25, "Vzz_axis": "at 49° to its shortest bond (to V)", "isotope": "51V", "quadrupole_coupling_size_MHz": 2.45, "highest_NQR_line_MHz": 0.521}, "V3": {"Vzz_1e21_V_per_m2": 0.77, "asymmetry": 0.03, "Vzz_axis": "at 56° to its shortest bond (to V)", "isotope": "51V", "quadrupole_coupling_size_MHz": 0.965, "highest_NQR_line_MHz": 0.207}, "V4": {"Vzz_1e21_V_per_m2": -5.42, "asymmetry": 0.33, "Vzz_axis": "towards a neighbouring N", "isotope": "51V", "quadrupole_coupling_size_MHz": 6.81, "highest_NQR_line_MHz": 1.44}, "V5": {"Vzz_1e21_V_per_m2": 2.16, "asymmetry": 0.26, "Vzz_axis": "at 45° to its shortest bond (to V)", "isotope": "51V", "quadrupole_coupling_size_MHz": 2.71, "highest_NQR_line_MHz": 0.577}, "V6": {"Vzz_1e21_V_per_m2": 2.98, "asymmetry": 0.09, "Vzz_axis": "at 57° to its shortest bond (to V)", "isotope": "51V", "quadrupole_coupling_size_MHz": 3.75, "highest_NQR_line_MHz": 0.802}, "V7": {"Vzz_1e21_V_per_m2": -1.46, "asymmetry": 0.95, "Vzz_axis": "at 47° to its shortest bond (to N)", "isotope": "51V", "quadrupole_coupling_size_MHz": 1.84, "highest_NQR_line_MHz": 0.355}, "V8": {"Vzz_1e21_V_per_m2": -2.53, "asymmetry": 0.21, "Vzz_axis": "at 47° to its shortest bond (to N)", "isotope": "51V", "quadrupole_coupling_size_MHz": 3.18, "highest_NQR_line_MHz": 0.678}, "V9": {"Vzz_1e21_V_per_m2": -2.32, "asymmetry": 0.26, "Vzz_axis": "at 47° to its shortest bond (to N)", "isotope": "51V", "quadrupole_coupling_size_MHz": 2.92, "highest_NQR_line_MHz": 0.621}, "V10": {"Vzz_1e21_V_per_m2": 0.81, "asymmetry": 0.97, "Vzz_axis": "along b", "isotope": "51V", "quadrupole_coupling_size_MHz": 1.02, "highest_NQR_line_MHz": 0.196}, "V11": {"Vzz_1e21_V_per_m2": 0.84, "asymmetry": 0.13, "Vzz_axis": "at 51° to its shortest bond (to V)", "isotope": "51V", "quadrupole_coupling_size_MHz": 1.06, "highest_NQR_line_MHz": 0.227}, "V12": {"Vzz_1e21_V_per_m2": 2.94, "asymmetry": 0.06, "Vzz_axis": "at 58° to its shortest bond (to V)", "isotope": "51V", "quadrupole_coupling_size_MHz": 3.7, "highest_NQR_line_MHz": 0.792}, "V13": {"Vzz_1e21_V_per_m2": -5.8, "asymmetry": 0.28, "Vzz_axis": "towards a neighbouring N", "isotope": "51V", "quadrupole_coupling_size_MHz": 7.29, "highest_NQR_line_MHz": 1.55}, "V14": {"Vzz_1e21_V_per_m2": -6.03, "asymmetry": 0.22, "Vzz_axis": "towards a neighbouring N", "isotope": "51V", "quadrupole_coupling_size_MHz": 7.58, "highest_NQR_line_MHz": 1.62}, "V15": {"Vzz_1e21_V_per_m2": 0.94, "asymmetry": 0.04, "Vzz_axis": "at 43° to its shortest bond (to V)", "isotope": "51V", "quadrupole_coupling_size_MHz": 1.18, "highest_NQR_line_MHz": 0.253}, "V16": {"Vzz_1e21_V_per_m2": 3.18, "asymmetry": 0.1, "Vzz_axis": "at 54° to its shortest bond (to V)", "isotope": "51V", "quadrupole_coupling_size_MHz": 4.0, "highest_NQR_line_MHz": 0.857}, "N1": {"Vzz_1e21_V_per_m2": -1.9, "asymmetry": 0.24, "isotope": "14N", "quadrupole_coupling_size_MHz": 0.941, "highest_NQR_line_MHz": 0.763}, "N2": {"Vzz_1e21_V_per_m2": -2.15, "asymmetry": 0.17, "isotope": "14N", "quadrupole_coupling_size_MHz": 1.06, "highest_NQR_line_MHz": 0.842}}}, "structure": {"cell": {"a": 8.626, "b": 2.963, "c": 17.244, "beta": 90.81}, "sites": [["V", "2m", 0.1098, 0, 0.8118], ["V", "2m", 0.1166, 0, 0.3166], ["V", "2m", 0.1283, 0, 0.5645], ["V", "2m", 0.1594, 0, 0.0791], ["V", "2m", 0.3709, 0, 0.445], ["V", "2m", 0.3716, 0, 0.9421], ["V", "2m", 0.3785, 0, 0.6901], ["V", "2m", 0.3924, 0, 0.1951], ["V", "2n", 0.1106, 0.5, 0.9432], ["V", "2n", 0.1165, 0.5, 0.4423], ["V", "2n", 0.12, 0.5, 0.6861], ["V", "2n", 0.1297, 0.5, 0.1938], ["V", "2n", 0.337, 0.5, 0.826], ["V", "2n", 0.3516, 0.5, 0.3298], ["V", "2n", 0.373, 0.5, 0.5609], ["V", "2n", 0.387, 0.5, 0.0639], ["N", "1a", 0, 0, 0], ["N", "2n", 0.4928, 0.5, 0.7481]], "relaxed_in": "r²SCAN", "starting_structure": "a calculated one from the Materials Project"}, "ground_state": {"method": "r²SCAN", "program": "dft", "energy_above_hull_meV_per_atom": 6, "magnetic_order": "none"}, "notes_on_the_results": {"notes": ["At V3, a coarser mesh of k-points changes the gradient by 16%.", "At V10, a coarser mesh of k-points changes the gradient by 10%.", "At V11, a coarser mesh of k-points changes the gradient by 13%.", "By Löwdin's projections, V13's d orbitals hold 3.98 electrons, and dxy + dx²−y² − (dxz + dyz)/2 − dz² is +0.12, with z along the axis of Vzz; V14's d orbitals hold 3.98 electrons, and dxy + dx²−y² − (dxz + dyz)/2 − dz² is +0.07, with z along the axis of Vzz; V4's d orbitals hold 3.98 electrons, and dxy + dx²−y² − (dxz + dyz)/2 − dz² is +0.13, with z along the axis of Vzz. These counts move charge from anions to cations, so they compare only between sites with like neighbours, and to about 0.03 electron. A positive imbalance makes Vzz more positive, but uneven p orbitals, which aren't counted, often outweigh it.", "At N1 and N2, a coarser mesh of k-points may change the gradient by up to a quarter, or by 0.04 × 10²¹ V/m² where it is small.", "Where the asymmetry is near 1, Vzz's sign and axis say little."]}, "run_times": {"this_property": ["r²SCAN single point with electric field gradients, 2 runs (35 atoms): 61 s (112 k-points) and 83 s (216 k-points) on 16 vCPUs (Intel Xeon).", "r²SCAN single point (35 atoms, 192 k-points): 1.8 min on 16 vCPUs (Intel Xeon).", "Together these used 66 vCPU-minutes."]}}